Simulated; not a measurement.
{"formula": "Co8PdS8", "space_group": "Fm-3m", "property": "Bader charges", "method": {"name": "r²SCAN, with Bader's analysis of the density", "program": "our DFT code", "known_error": "In our tests on over 100 crystals, our DFT code's and VASP's mean charges of an element differed by 0.01 e in the median, and by about 0.3 e at most, in perchlorates, where our DFT code's match a calculation with all the electrons."}, "notes": ["A Bader charge is not an oxidation state: in a salt it's usually smaller, and in an alloy it also counts how the atoms share the space.", "Our own script averages the atoms' charges, and gives any maximum of the density on a bond between two like atoms of a non-metal or metalloid to those atoms.", "Electrons between the atoms, as in an electride, count as an atom's unless the density has a maximum there."], "caution": "The crystal's structure or ground state is in some doubt; see the notes after the results.", "structure": {"cell": {"a": 9.933}, "sites": [["Co", "32f", 0.3736, 0.3736, 0.3736], ["Pd", "4a", 0, 0, 0], ["S", "8c", 0.25, 0.25, 0.25], ["S", "24e", 0.2493, 0, 0]], "relaxed_in": "r²SCAN", "starting_structure": "a calculated one from the Open Quantum Materials Database"}, "values": {"mean_charges_e": {"Co": 0.54, "Pd": 0.42, "S": -0.59}, "mean_basin_volumes_Å3": {"Co": 10.7, "Pd": 15.7, "S": 18.0}}, "ground_state": {"method": "r²SCAN", "program": "our DFT code", "energy_above_hull_meV_per_atom": 53, "magnetic_order": "antiferromagnetic", "kind_of_order_is_decided_in_this_method": false}, "notes_on_the_results": {"notes": ["The remaining notes are on the crystal's structure and ground state.", "The magnetic order is undecided, since the lowest states are too close to rank with confidence. DFT often gives a metal weak moments that the real one lacks, so this one's may not be real."]}, "run_times": {"this_property": ["Our DFT code, r²SCAN single point with Bader charges (17 atoms, 7×7×7 k-mesh, spin-polarised): 61 s on 16 vCPUs (AMD EPYC)."]}}